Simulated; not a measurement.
{"material": "amorphous B₀.₆Ga₀.₄O₁.₅ on GaP", "family": "amorphous insulators on silicon, germanium and other cubic channels", "design": {"channel": "GaP", "host": "B", "guest": "Ga", "share": 0.4, "nitrogen": 0}, "what": "one periodic stack of amorphous B₀.₆Ga₀.₄O₁.₅ and GaP(001), with two interfaces", "formula": "Ga72B36O102P40", "method": "A stack is periodic, with two abrupt interfaces on GaP(001), and has no native oxide, interlayer, hydrogen or fixed charge. Both of the channel's faces end in Ga. The insulator has just enough extra anions to take the electrons of the faces' cut bonds. The insulator was melted and quenched between the faces by the learned potential PET-MAD, with every mass set to 25 u, under restraints that keep the channel whole, its back bonds free of anions, the anions apart and the film unpolarised. Then r²SCAN relaxed it for up to about eight steps at one k-point, with the channel's inner planes held, and lined up the two sides by the potentials at their atoms. The insulator's edges are medians over 6 cells of the glass alone, which PET-MAD quenched and r²SCAN relaxed. They are from PBE0 with 1/ε∞ of exact exchange, in one snapshot of PET-MAD's zero-point and 300 K vibrations. The channel's edges are HSE06's at r²SCAN's lattice, with the valence edge raised as spin–orbit coupling raises r²SCAN's. The code is our DFT code, but for the channel's lattice and spin–orbit shift and the glass's ε∞, which are VASP's.", "check_against_measurements": {"summary": "This method failed its check, against internal photoemission from one group on 12 channels and photoemission from seven groups on silicon. Between channels, a change in the insulator's conduction edge over the channel's valence edge was 0.68 eV off (root mean square), where 0.5 was allowed and predicting no change gives 0.70. A change of insulator was 0.69 eV off for electrons, against 0.64, and 0.87 for holes, against 0.92. Without silica, both were about twice as far off as predicting no change. Against internal photoemission, the conduction edges of insulators other than silica lay 0.5 eV too low on silicon, on average, and 0.5 eV too high on germanium. Barriers for holes were 0.7 eV too high on average, and Al₂O₃'s and HfO₂'s on silicon 0.9 to 2.3 eV too high. Nine of the alloy channels weren't compared, SiGe among them. The channel's gap, which the barrier for electrons subtracts, is unchecked, as are the density, the permittivity and the bonds.", "properties": {}}, "caveats": ["The potential feels no long-range field, and it sets where the ions near the interface end up, and so the interface's dipole. Melting eight pairs again in r²SCAN moved their mean barriers by up to 0.7 eV, and the standard errors leave that out.", "A stack has a gap if r²SCAN gives it over 0.3 eV at its one k-point. The others are averaged in, and the mean is unsound if they are the majority.", "By our own rule, a cell is partly crystallised if its cations' strongest Bragg peak is over half a perfect crystal's. Glassy ones have 0.15 to 0.4 of it, and some lie between.", "The hybrid's gaps of these glasses can miss those of real films by about 2 eV either way. Silica's is 9.9 eV against a measured 8.9 (Afanas'ev and Stesmans, 2000)."], "this_stack": {"electron_barrier_ev": 1.617, "hole_barrier_ev": 3.492, "r2scan_gap_at_one_k_point_ev": 2.4}, "mean_of_all_stacks": {"electron_barrier_ev": 1.492, "hole_barrier_ev": 3.618, "percent_with_a_gap": 100.0}, "partly_crystallised": false, "strongest_bragg_peak_of_the_cations": 0.127, "mean_atom_of_the_channel_faces": {"bonds_to_insulator_anions": 2.0, "bonds_to_insulator_cations": 0.188, "bonds_along_the_face": 0.0, "share_with_under_four_bonds": 0.062}, "largest_force_left_ev_angstrom": 0.072, "quench_ps": 14.7, "structure_from_learned_potential": {"lattice_angstrom": [[10.9, 0.0, 0.0], [0.0, 10.9, 0.0], [0.0, 0.0, 32.551]], "sites_fractional": [["Ga", 0.0068, 0.0214, 0.4148], ["Ga", 0.2538, 0.2256, 0.4167], ["Ga", 0.9957, 0.4889, 0.4173], ["Ga", 0.2773, 0.7712, 0.4203], ["Ga", 0.4943, 0.997, 0.4115], ["Ga", 0.786, 0.2841, 0.4185], ["Ga", 0.5057, 0.5027, 0.4089], ["Ga", 0.731, 0.7331, 0.4218], ["P", 0.1337, 0.3702, 0.3783], ["P", 0.3774, 0.123, 0.3709], ["P", 0.1235, 0.8715, 0.3799], ["P", 0.3708, 0.6306, 0.3753], ["P", 0.6321, 0.3692, 0.3749], ["P", 0.8743, 0.1326, 0.3751], ["P", 0.6307, 0.8714, 0.3766], ["P", 0.8778, 0.6309, 0.3793], ["Ga", 0.0063, 0.2532, 0.3344], ["Ga", 0.2454, 0.9957, 0.3343], ["Ga", 0.9993, 0.7503, 0.3359], ["Ga", 0.2479, 0.4993, 0.3351], ["Ga", 0.5037, 0.2517, 0.3332], ["Ga", 0.7507, 0.0006, 0.3348], ["Ga", 0.5019, 0.7515, 0.3342], ["Ga", 0.754, 0.5042, 0.3357], ["P", 0.125, 0.125, 0.293], ["P", 0.375, 0.375, 0.293], ["P", 0.125, 0.625, 0.293], ["P", 0.375, 0.875, 0.293], ["P", 0.625, 0.125, 0.293], ["P", 0.875, 0.375, 0.293], ["P", 0.625, 0.625, 0.293], ["P", 0.875, 0.875, 0.293], ["Ga", 0.0, 0.0, 0.2511], ["Ga", 0.25, 0.25, 0.2511], ["Ga", 0.0, 0.5, 0.2511], ["Ga", 0.25, 0.75, 0.2511], ["Ga", 0.5, 0.0, 0.2511], ["Ga", 0.75, 0.25, 0.2511], ["Ga", 0.5, 0.5, 0.2511], ["Ga", 0.75, 0.75, 0.2511], ["P", 0.125, 0.375, 0.2093], ["P", 0.375, 0.125, 0.2093], ["P", 0.125, 0.875, 0.2093], ["P", 0.375, 0.625, 0.2093], ["P", 0.625, 0.375, 0.2093], ["P", 0.875, 0.125, 0.2093], ["P", 0.625, 0.875, 0.2093], ["P", 0.875, 0.625, 0.2093], ["Ga", 0.0, 0.25, 0.1674], ["Ga", 0.25, 0.0, 0.1674], ["Ga", 0.0, 0.75, 0.1674], ["Ga", 0.25, 0.5, 0.1674], ["Ga", 0.5, 0.25, 0.1674], ["Ga", 0.75, 0.0, 0.1674], ["Ga", 0.5, 0.75, 0.1674], ["Ga", 0.75, 0.5, 0.1674], ["P", 0.125, 0.125, 0.1256], ["P", 0.375, 0.375, 0.1256], ["P", 0.125, 0.625, 0.1256], ["P", 0.375, 0.875, 0.1256], ["P", 0.625, 0.125, 0.1256], ["P", 0.875, 0.375, 0.1256], ["P", 0.625, 0.625, 0.1256], ["P", 0.875, 0.875, 0.1256], ["Ga", 0.0051, 0.9948, 0.0847], ["Ga", 0.2595, 0.2443, 0.0827], ["Ga", 0.0011, 0.5016, 0.0828], ["Ga", 0.2539, 0.7458, 0.0812], ["Ga", 0.4987, 0.996, 0.0827], ["Ga", 0.7503, 0.2535, 0.0845], ["Ga", 0.5038, 0.4956, 0.0816], ["Ga", 0.7531, 0.7469, 0.0836], ["P", 0.1329, 0.3759, 0.0416], ["P", 0.3818, 0.1197, 0.0375], ["P", 0.1305, 0.8786, 0.0405], ["P", 0.381, 0.6182, 0.0379], ["P", 0.6388, 0.3752, 0.039], ["P", 0.8755, 0.1244, 0.0456], ["P", 0.6215, 0.8644, 0.0432], ["P", 0.8786, 0.6247, 0.0398], ["Ga", 0.0293, 0.22, 0.0096], ["Ga", 0.2294, 0.021, 0.9942], ["Ga", 0.9848, 0.7734, 0.0016], ["Ga", 0.2786, 0.4695, 0.998], ["Ga", 0.5341, 0.2295, 0.9993], ["Ga", 0.7464, 0.9966, 0.0076], ["Ga", 0.5302, 0.7222, 0.9952], ["Ga", 0.7474, 0.517, 0.9937], ["Ga", 0.3562, 0.1301, 0.5182], ["O", 0.2601, 0.7883, 0.6127], ["Ga", 0.1908, 0.0267, 0.6646], ["O", 0.1054, 0.3741, 0.4973], ["O", 0.2595, 0.7261, 0.9482], ["O", 0.0627, 0.072, 0.7889], ["B", 0.4332, 0.3223, 0.4716], ["O", 0.6354, 0.6169, 0.9719], ["B", 0.1988, 0.4682, 0.6779], ["O", 0.1706, 0.8749, 0.7561], ["O", 0.9663, 0.29, 0.7492], ["B", 0.9229, 0.0395, 0.6928], ["Ga", 0.2372, 0.4333, 0.8939], ["O", 0.8386, 0.5348, 0.5498], ["O", 0.828, 0.0662, 0.8087], ["O", 0.3577, 0.5947, 0.6029], ["O", 0.4667, 0.8017, 0.7967], ["B", 0.9994, 0.1842, 0.6349], ["O", 0.4627, 0.5872, 0.8059], ["B", 0.7559, 0.454, 0.5653], ["Ga", 0.7956, 0.07, 0.61], ["B", 0.3801, 0.5775, 0.6465], ["B", 0.5887, 0.0, 0.8473], ["B", 0.1353, 0.2715, 0.5193], ["B", 0.5907, 0.4014, 0.5204], ["B", 0.3776, 0.0677, 0.8184], ["Ga", 0.4691, 0.3865, 0.6943], ["B", 0.4415, 0.0351, 0.6199], ["Ga", 0.6508, 0.5814, 0.6398], ["O", 0.3825, 0.8981, 0.4395], ["O", 0.8439, 0.4368, 0.9558], ["O", 0.2451, 0.9908, 0.5135], ["B", 0.0195, 0.7759, 0.8392], ["O", 0.3774, 0.0869, 0.7745], ["O", 0.2831, 0.9417, 0.9494], ["B", 0.936, 0.2276, 0.8968], ["O", 0.7061, 0.2131, 0.6191], ["O", 0.0445, 0.1792, 0.5169], ["O", 0.6693, 0.7376, 0.7804], ["Ga", 0.0532, 0.7984, 0.707], ["O", 0.9801, 0.3377, 0.9098], ["O", 0.9614, 0.9933, 0.4715], ["O", 0.6459, 0.6937, 0.5994], ["Ga", 0.8089, 0.3354, 0.64], ["O", 0.0948, 0.5556, 0.4564], ["B", 0.0346, 0.6076, 0.6404], ["O", 0.772, 0.3294, 0.7891], ["B", 0.9048, 0.5903, 0.8562], ["O", 0.5731, 0.4505, 0.7321], ["B", 0.5784, 0.2157, 0.6275], ["O", 0.7171, 0.0191, 0.4947], ["O", 0.1208, 0.7526, 0.8167], ["O", 0.3891, 0.2597, 0.7269], ["O", 0.2594, 0.7393, 0.4778], ["O", 0.8698, 0.5081, 0.8857], ["O", 0.8656, 0.0597, 0.7294], ["O", 0.2891, 0.4585, 0.8034], ["O", 0.1183, 0.1331, 0.9751], ["O", 0.2525, 0.5996, 0.886], ["O", 0.2983, 0.7286, 0.5463], ["O", 0.1094, 0.136, 0.6318], ["O", 0.472, 0.0079, 0.5169], ["B", 0.4184, 0.4698, 0.8089], ["Ga", 0.6067, 0.35, 0.7742], ["B", 0.3075, 0.6984, 0.5883], ["O", 0.6937, 0.957, 0.6327], ["O", 0.6537, 0.1024, 0.9761], ["Ga", 0.1122, 0.0479, 0.4892], ["B", 0.4512, 0.184, 0.7518], ["O", 0.8184, 0.1919, 0.9034], ["B", 0.182, 0.3765, 0.8129], ["O", 0.7342, 0.4568, 0.6075], ["O", 0.1411, 0.1128, 0.4364], ["O", 0.0067, 0.953, 0.6858], ["B", 0.3363, 0.8297, 0.9502], ["O", 0.4901, 0.9214, 0.6061], ["O", 0.8589, 0.8942, 0.9833], ["O", 0.6776, 0.8756, 0.5669], ["O", 0.6094, 0.6122, 0.4342], ["O", 0.8991, 0.1177, 0.6579], ["B", 0.6133, 0.9177, 0.6044], ["O", 0.8127, 0.3966, 0.6906], ["Ga", 0.1298, 0.2664, 0.7369], ["Ga", 0.8398, 0.186, 0.7679], ["O", 0.915, 0.816, 0.7503], ["B", 0.6837, 0.1072, 0.4669], ["O", 0.3184, 0.4588, 0.666], ["O", 0.9516, 0.8827, 0.8348], ["O", 0.7581, 0.6102, 0.6801], ["O", 0.2915, 0.6885, 0.7764], ["O", 0.5043, 0.7775, 0.5068], ["O", 0.2469, 0.2459, 0.536], ["O", 0.5122, 0.1326, 0.6046], ["B", 0.5934, 0.8111, 0.8011], ["Ga", 0.6654, 0.1496, 0.922], ["O", 0.5404, 0.2952, 0.6545], ["O", 0.544, 0.262, 0.9393], ["O", 0.5713, 0.1855, 0.7616], ["O", 0.0072, 0.7067, 0.6618], ["O", 0.1681, 0.3358, 0.8545], ["Ga", 0.1295, 0.1601, 0.8353], ["O", 0.956, 0.2887, 0.6186], ["Ga", 0.6186, 0.8993, 0.5129], ["B", 0.4343, 0.3293, 0.9368], ["B", 0.8951, 0.4335, 0.9185], ["O", 0.5938, 0.1068, 0.4394], ["O", 0.4157, 0.4189, 0.447], ["Ga", 0.3643, 0.8738, 0.4989], ["O", 0.8736, 0.0629, 0.563], ["O", 0.3584, 0.2201, 0.4652], ["O", 0.5179, 0.3087, 0.5031], ["B", 0.2395, 0.6238, 0.9266], ["O", 0.4802, 0.0569, 0.8405], ["O", 0.2114, 0.5521, 0.517], ["Ga", 0.8745, 0.1039, 0.5101], ["O", 0.6645, 0.0467, 0.877], ["O", 0.1909, 0.2641, 0.7901], ["Ga", 0.6027, 0.6502, 0.4895], ["O", 0.2038, 0.5131, 0.9482], ["O", 0.6359, 0.9019, 0.8269], ["O", 0.8637, 0.5746, 0.8156], ["O", 0.7719, 0.1988, 0.4692], ["O", 0.6947, 0.3688, 0.5415], ["B", 0.2536, 0.6668, 0.5131], ["O", 0.458, 0.8137, 0.9555], ["O", 0.8503, 0.7379, 0.5741], ["O", 0.8551, 0.5468, 0.7403], ["O", 0.9904, 0.7808, 0.945], ["O", 0.172, 0.4265, 0.7182], ["O", 0.7254, 0.7675, 0.4787], ["O", 0.8569, 0.9364, 0.9121], ["O", 0.0, 0.1427, 0.8724], ["O", 0.1798, 0.1183, 0.715], ["Ga", 0.2117, 0.0318, 0.7636], ["O", 0.1033, 0.6777, 0.7464], ["B", 0.1704, 0.7612, 0.7763], ["O", 0.5021, 0.5416, 0.6568], ["B", 0.8026, 0.516, 0.7021], ["B", 0.8953, 0.6191, 0.5765], ["O", 0.9759, 0.6872, 0.8657], ["O", 0.2643, 0.056, 0.8347], ["O", 0.0802, 0.4576, 0.7977], ["B", 0.1362, 0.4935, 0.4894], ["O", 0.557, 0.5196, 0.5177], ["O", 0.3792, 0.3519, 0.9016], ["Ga", 0.8231, 0.6892, 0.7714], ["Ga", 0.9123, 0.433, 0.7798], ["B", 0.4069, 0.6927, 0.7938], ["O", 0.8734, 0.4043, 0.4396], ["O", 0.394, 0.3569, 0.9763], ["Ga", 0.9368, 0.9554, 0.7815], ["B", 0.7303, 0.7613, 0.5808], ["O", 0.3315, 0.6784, 0.6711], ["O", 0.3438, 0.0478, 0.6426], ["O", 0.2111, 0.8596, 0.6785], ["Ga", 0.1897, 0.5437, 0.7628], ["O", 0.4905, 0.3735, 0.8148], ["Ga", 0.8543, 0.0191, 0.8643], ["B", 0.2713, 0.7752, 0.6547], ["O", 0.9858, 0.5823, 0.6013], ["O", 0.113, 0.5151, 0.6533], ["B", 0.9038, 0.871, 0.9426]]}, "structure_after_r2scan": {"lattice_angstrom": [[10.9, 0.0, 0.0], [0.0, 10.9, 0.0], [0.0, 0.0, 32.551]], "sites_fractional": [["Ga", 0.0005, 0.0201, 0.4163], ["Ga", 0.2457, 0.2239, 0.4167], ["Ga", 0.9921, 0.4874, 0.4181], ["Ga", 0.2716, 0.7699, 0.4212], ["Ga", 0.4899, 0.9968, 0.4123], ["Ga", 0.7814, 0.2843, 0.4194], ["Ga", 0.5024, 0.5021, 0.4095], ["Ga", 0.7259, 0.7322, 0.4235], ["P", 0.1297, 0.3698, 0.3784], ["P", 0.3736, 0.123, 0.3714], ["P", 0.1192, 0.8714, 0.3808], ["P", 0.368, 0.6309, 0.3758], ["P", 0.6295, 0.3694, 0.3755], ["P", 0.8699, 0.1322, 0.3761], ["P", 0.6277, 0.8711, 0.3776], ["P", 0.8743, 0.6306, 0.3804], ["Ga", 0.0034, 0.251, 0.3346], ["Ga", 0.2435, 0.9944, 0.3345], ["Ga", 0.9973, 0.7489, 0.3361], ["Ga", 0.2467, 0.4981, 0.3351], ["Ga", 0.5021, 0.2506, 0.3334], ["Ga", 0.7489, 0.9991, 0.3351], ["Ga", 0.5005, 0.7506, 0.3345], ["Ga", 0.7525, 0.5034, 0.3359], ["P", 0.125, 0.125, 0.293], ["P", 0.375, 0.375, 0.293], ["P", 0.125, 0.625, 0.293], ["P", 0.375, 0.875, 0.293], ["P", 0.625, 0.125, 0.293], ["P", 0.875, 0.375, 0.293], ["P", 0.625, 0.625, 0.293], ["P", 0.875, 0.875, 0.293], ["Ga", 0.0, 0.0, 0.2511], ["Ga", 0.25, 0.25, 0.2511], ["Ga", 0.0, 0.5, 0.2511], ["Ga", 0.25, 0.75, 0.2511], ["Ga", 0.5, 0.0, 0.2511], ["Ga", 0.75, 0.25, 0.2511], ["Ga", 0.5, 0.5, 0.2511], ["Ga", 0.75, 0.75, 0.2511], ["P", 0.125, 0.375, 0.2093], ["P", 0.375, 0.125, 0.2093], ["P", 0.125, 0.875, 0.2093], ["P", 0.375, 0.625, 0.2093], ["P", 0.625, 0.375, 0.2093], ["P", 0.875, 0.125, 0.2093], ["P", 0.625, 0.875, 0.2093], ["P", 0.875, 0.625, 0.2093], ["Ga", 0.0, 0.25, 0.1674], ["Ga", 0.25, 0.0, 0.1674], ["Ga", 0.0, 0.75, 0.1674], ["Ga", 0.25, 0.5, 0.1674], ["Ga", 0.5, 0.25, 0.1674], ["Ga", 0.75, 0.0, 0.1674], ["Ga", 0.5, 0.75, 0.1674], ["Ga", 0.75, 0.5, 0.1674], ["P", 0.125, 0.125, 0.1256], ["P", 0.375, 0.375, 0.1256], ["P", 0.125, 0.625, 0.1256], ["P", 0.375, 0.875, 0.1256], ["P", 0.625, 0.125, 0.1256], ["P", 0.875, 0.375, 0.1256], ["P", 0.625, 0.625, 0.1256], ["P", 0.875, 0.875, 0.1256], ["Ga", 0.0031, 0.9967, 0.0846], ["Ga", 0.2566, 0.2462, 0.083], ["Ga", 0.9989, 0.503, 0.0834], ["Ga", 0.2517, 0.7484, 0.0818], ["Ga", 0.4961, 0.9983, 0.0834], ["Ga", 0.7482, 0.2553, 0.0849], ["Ga", 0.5009, 0.4979, 0.0821], ["Ga", 0.752, 0.7485, 0.0838], ["P", 0.1288, 0.3782, 0.0426], ["P", 0.3766, 0.1198, 0.0384], ["P", 0.1288, 0.8804, 0.0406], ["P", 0.378, 0.6229, 0.039], ["P", 0.6336, 0.3767, 0.0401], ["P", 0.8725, 0.1267, 0.0459], ["P", 0.6173, 0.8662, 0.0444], ["P", 0.8774, 0.6265, 0.0402], ["Ga", 0.0251, 0.2238, 0.0102], ["Ga", 0.2246, 0.0237, 0.9943], ["Ga", 0.9825, 0.7757, 0.0019], ["Ga", 0.2723, 0.4761, 0.0001], ["Ga", 0.526, 0.2315, 0.0013], ["Ga", 0.7407, 0.9996, 0.009], ["Ga", 0.5249, 0.7277, 0.9962], ["Ga", 0.7391, 0.521, 0.9965], ["Ga", 0.348, 0.1325, 0.5184], ["O", 0.2315, 0.7968, 0.6131], ["Ga", 0.155, 0.0408, 0.6668], ["O", 0.0983, 0.3742, 0.499], ["O", 0.2586, 0.7318, 0.9501], ["O", 0.0466, 0.0676, 0.7941], ["B", 0.421, 0.3226, 0.4718], ["O", 0.6285, 0.62, 0.9739], ["B", 0.1641, 0.4788, 0.6834], ["O", 0.1613, 0.8811, 0.755], ["O", 0.935, 0.2991, 0.7552], ["B", 0.8881, 0.0532, 0.6963], ["Ga", 0.2229, 0.4401, 0.8968], ["O", 0.8029, 0.5457, 0.5556], ["O", 0.8023, 0.0838, 0.8121], ["O", 0.328, 0.6012, 0.6068], ["O", 0.4391, 0.8081, 0.8004], ["B", 0.9632, 0.2004, 0.6392], ["O", 0.4323, 0.5948, 0.8122], ["B", 0.7208, 0.4647, 0.5712], ["Ga", 0.7629, 0.0852, 0.6115], ["B", 0.3442, 0.5881, 0.6508], ["B", 0.5707, 0.0023, 0.849], ["B", 0.1265, 0.2719, 0.5214], ["B", 0.5668, 0.4061, 0.5231], ["B", 0.3576, 0.0799, 0.8235], ["Ga", 0.4338, 0.3984, 0.6985], ["B", 0.4061, 0.0506, 0.6227], ["Ga", 0.6146, 0.5959, 0.6461], ["O", 0.3768, 0.8973, 0.4399], ["O", 0.8328, 0.4394, 0.9586], ["O", 0.2368, 0.9931, 0.5141], ["B", 0.9911, 0.794, 0.8419], ["O", 0.3502, 0.098, 0.7793], ["O", 0.2805, 0.9482, 0.9492], ["B", 0.9106, 0.2396, 0.896], ["O", 0.671, 0.2255, 0.6221], ["O", 0.0339, 0.1803, 0.5198], ["O", 0.6381, 0.7409, 0.7803], ["Ga", 0.0248, 0.812, 0.7109], ["O", 0.9567, 0.3482, 0.9087], ["O", 0.952, 0.9972, 0.4736], ["O", 0.6144, 0.7162, 0.6084], ["Ga", 0.7685, 0.3477, 0.6453], ["O", 0.0921, 0.554, 0.4571], ["B", 0.9971, 0.6181, 0.6468], ["O", 0.7388, 0.345, 0.7933], ["B", 0.8813, 0.6051, 0.8596], ["O", 0.5329, 0.4635, 0.7375], ["B", 0.5435, 0.231, 0.6309], ["O", 0.7097, 0.0214, 0.4958], ["O", 0.0947, 0.7888, 0.8195], ["O", 0.3597, 0.267, 0.7306], ["O", 0.2538, 0.7394, 0.4791], ["O", 0.8473, 0.5262, 0.89], ["O", 0.8314, 0.0748, 0.7329], ["O", 0.2595, 0.4651, 0.8063], ["O", 0.1158, 0.1382, 0.9761], ["O", 0.2384, 0.6064, 0.8879], ["O", 0.2838, 0.7323, 0.5483], ["O", 0.0742, 0.1541, 0.6359], ["O", 0.4644, 0.0114, 0.5168], ["B", 0.3877, 0.4773, 0.8133], ["Ga", 0.5736, 0.3633, 0.7788], ["B", 0.283, 0.705, 0.5903], ["O", 0.6584, 0.9752, 0.6342], ["O", 0.6476, 0.1071, 0.9782], ["Ga", 0.1028, 0.0515, 0.4908], ["B", 0.4237, 0.1937, 0.7556], ["O", 0.7909, 0.2065, 0.9008], ["B", 0.1538, 0.3834, 0.8173], ["O", 0.6959, 0.4714, 0.6131], ["O", 0.1331, 0.113, 0.4378], ["O", 0.9746, 0.9688, 0.6907], ["B", 0.3342, 0.8365, 0.951], ["O", 0.4562, 0.9397, 0.6074], ["O", 0.8515, 0.8916, 0.9866], ["O", 0.6473, 0.8857, 0.5698], ["O", 0.6066, 0.61, 0.4358], ["O", 0.8635, 0.1292, 0.661], ["B", 0.5792, 0.9332, 0.6059], ["O", 0.7738, 0.4036, 0.6967], ["Ga", 0.0968, 0.2751, 0.7411], ["Ga", 0.8009, 0.2009, 0.7711], ["O", 0.8875, 0.8305, 0.7542], ["B", 0.6756, 0.1098, 0.4682], ["O", 0.2825, 0.4689, 0.6703], ["O", 0.9101, 0.8921, 0.838], ["O", 0.723, 0.6189, 0.6865], ["O", 0.2607, 0.6951, 0.7832], ["O", 0.4935, 0.7794, 0.5085], ["O", 0.2374, 0.2441, 0.5381], ["O", 0.4724, 0.1521, 0.6082], ["B", 0.5664, 0.8162, 0.8021], ["Ga", 0.6479, 0.1501, 0.9237], ["O", 0.513, 0.311, 0.6591], ["O", 0.5263, 0.2595, 0.9413], ["O", 0.5444, 0.1978, 0.7653], ["O", 0.9696, 0.7184, 0.6676], ["O", 0.1487, 0.3425, 0.8588], ["Ga", 0.1103, 0.165, 0.8391], ["O", 0.9185, 0.3064, 0.6246], ["Ga", 0.6095, 0.9014, 0.513], ["B", 0.42, 0.3321, 0.9394], ["B", 0.8753, 0.4435, 0.9202], ["O", 0.5853, 0.1088, 0.4408], ["O", 0.4078, 0.4166, 0.446], ["Ga", 0.356, 0.8774, 0.4988], ["O", 0.8487, 0.0827, 0.566], ["O", 0.3462, 0.2206, 0.4658], ["O", 0.4992, 0.3108, 0.5053], ["B", 0.231, 0.6314, 0.9286], ["O", 0.4662, 0.0654, 0.8425], ["O", 0.2019, 0.5538, 0.519], ["Ga", 0.864, 0.1096, 0.512], ["O", 0.6467, 0.0385, 0.8806], ["O", 0.1583, 0.272, 0.7939], ["Ga", 0.5901, 0.6527, 0.4904], ["O", 0.1941, 0.5218, 0.9508], ["O", 0.6148, 0.9059, 0.8269], ["O", 0.8361, 0.5897, 0.8196], ["O", 0.7621, 0.2031, 0.471], ["O", 0.664, 0.3762, 0.5479], ["B", 0.2441, 0.6688, 0.5146], ["O", 0.4559, 0.8225, 0.957], ["O", 0.8174, 0.7479, 0.5798], ["O", 0.8294, 0.5565, 0.7445], ["O", 0.9902, 0.7986, 0.9454], ["O", 0.14, 0.4361, 0.7237], ["O", 0.7135, 0.7708, 0.4806], ["O", 0.8516, 0.9628, 0.9186], ["O", 0.9765, 0.1519, 0.8739], ["O", 0.1493, 0.1302, 0.718], ["Ga", 0.1891, 0.0396, 0.7645], ["O", 0.0741, 0.6905, 0.7519], ["B", 0.1465, 0.7754, 0.7795], ["O", 0.4658, 0.5568, 0.6633], ["B", 0.7695, 0.5241, 0.7077], ["B", 0.8595, 0.6287, 0.5826], ["O", 0.9574, 0.6997, 0.8675], ["O", 0.2511, 0.0752, 0.8438], ["O", 0.0496, 0.4665, 0.8039], ["B", 0.1302, 0.4933, 0.4907], ["O", 0.5348, 0.5239, 0.5179], ["O", 0.3637, 0.3581, 0.9047], ["Ga", 0.7959, 0.7013, 0.7741], ["Ga", 0.8822, 0.4443, 0.785], ["B", 0.3778, 0.6997, 0.7989], ["O", 0.8718, 0.4015, 0.4411], ["O", 0.3856, 0.362, 0.9793], ["Ga", 0.9063, 0.9714, 0.7849], ["B", 0.6984, 0.7755, 0.5868], ["O", 0.29, 0.6895, 0.6738], ["O", 0.3109, 0.0583, 0.647], ["O", 0.1712, 0.8715, 0.6775], ["Ga", 0.1561, 0.554, 0.7683], ["O", 0.4585, 0.3803, 0.8198], ["Ga", 0.832, 0.0295, 0.8678], ["B", 0.2347, 0.786, 0.6552], ["O", 0.9467, 0.5895, 0.6083], ["O", 0.0757, 0.5274, 0.6604], ["B", 0.8996, 0.8851, 0.9457]]}, "definitions": "The barrier for holes is the channel's valence edge less the insulator's, and that for electrons is the insulator's conduction edge less the channel's. By our own rule, the glass's valence edge passes over one filled level for every 20 anions, which in oxides usually puts it 0.2 to 0.7 eV under the highest, and with nitrogen can put it further. Its conduction edge passes over up to as many empty levels that are spread over fewer than ten atoms.", "run_times": ["r²SCAN and HSE06 on the channel's crystal in our DFT code (8 atoms): 15 s on 16 vCPUs (AMD EPYC).", "melt, quench and vibrations of the glass with PET-MAD, 6 runs (125 atoms): 2,158 to 3,386 s each on 4 vCPUs (AMD EPYC).", "r²SCAN relaxation of the glass in our DFT code, 6 runs (125 atoms): 205 to 811 s each on 16 vCPUs (AMD EPYC, Intel Xeon).", "levels of the glass in our DFT code, once with HSE06 and twice with dielectric-dependent PBE0, 6 runs (125 atoms): 286 to 542 s each on 16 vCPUs (AMD EPYC).", "melt and quench of the insulator on the channel with PET-MAD, 10 runs (250 atoms): 810 to 1,609 s each on 16 vCPUs (AMD EPYC, Intel Xeon).", "r²SCAN relaxation of the stack in our DFT code, 10 runs (250 atoms): 189 to 366 s each on 16 vCPUs (AMD EPYC, Intel Xeon)."]}